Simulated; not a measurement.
{"formula": "La3Au3Bi4", "space_group": "I-43d", "property": "point defect", "of": {"defect": "interstitial Au"}, "method": {"name": "r²SCAN+rVV10 supercell at one k-point, searched from several starting structures in PBEsol, corrected for its size, and set against HSE06's band edges", "program": "VASP 6.6.1, with our DFT code for the band edges and the permittivity, and pydefect 0.10.1 for the correction"}, "notes": ["Charges from +3 to −1 were calculated, in a supercell of 60 atoms whose images lie 10.3 Å apart. There, at one mean-value k-point, away from Γ, VASP relaxed nine defect structures with PBEsol, and then, with r²SCAN+rVV10, the best at each charge that the defect held. A relaxation stops, often at its first step in the second functional, once it is predicted to gain under 4 meV more in the first or 8 meV in the second, and that gain is counted. One that runs out of steps may have up to 50 meV left. The size correction (after Kumagai and Oba) uses a static permittivity of 34.", "Where Au has a partly filled d or f shell, its levels are less sure, since r²SCAN misplaces such a shell. Much of the conduction-band bottom lies on La, whose 4f levels r²SCAN+rVV10 misplaces, so the defect's levels are less sure than usual.", "Only its likeliest places were calculated, so a lower one may have been missed. Only the nearest neighbours are listed, so longer bonds may be left out.", "The remaining notes are on the crystal's structure and ground state.", "The ground state's band edges weren't searched for again with spin–orbit coupling, so its gap with that may be too wide. The ground state's two gaps alone don't show whether spin–orbit coupling has inverted the bands.", "Without spin–orbit coupling, the gap in r²SCAN+rVV10 of a compound of Pb, Bi or Po can be far wider than the real one, as it is in PbTe and Bi₂Te₃.", "With spin–orbit coupling a gap in r²SCAN+rVV10 is usually too narrow, unless the bands are inverted, so it needn't be nearer the real one than the gap without."], "values": {"host_band_gap_eV": 0.77, "stable_charges": [1, 0], "transition_levels": [{"charges": "+1/0", "above_valence_band_eV": 0.77, "below_conduction_band_eV": 0.0, "kind": "shallow donor"}], "formation_energy_with_fermi_level_at_valence_band_top_eV": {"+1": 0.23, "0": 1.0}, "formation_energy_with_fermi_level_in_mid_gap_eV": 0.62, "growth_for_these_energies": {"favours_the_defect": "most", "chemical_potentials_from_elements_at_0_K_eV": {"Au": -0.03}, "in_equilibrium_with": ["elemental Bi", "solid LaAu₆ (structure by analogy)"]}, "opposite_growth": {"chemical_potentials_from_elements_at_0_K_eV": {"Au": -0.54}, "in_equilibrium_with": ["elemental Bi", "solid LaBi from the Materials Project"], "adds_to_formation_energy_eV": 0.51}}, "structure": {"cell": {"a": 10.334}, "sites": [["La", "12a", 0.375, 0, 0.25], ["Au", "12b", 0.875, 0, 0.25], ["Bi", "16c", 0.0874, 0.0874, 0.0874]], "relaxed_in": "r²SCAN+rVV10", "starting_structure": "a calculated one from the Materials Project"}, "ground_state": {"method": "r²SCAN+rVV10", "program": "our DFT code", "energy_above_hull_meV_per_atom": 0, "magnetic_order": "none"}, "notes_on_the_results": {"notes": ["Aligned by the mean electrostatic potential, HSE06's valence-band top lies 0.11 eV below r²SCAN+rVV10's, and its conduction-band bottom 0.09 eV above r²SCAN+rVV10's, whose gap is 0.58 eV with the supercell's settings. These values leave out spin–orbit coupling, which narrows the ground state's gap by 0.20 eV. Unless it is said below, a deep level stays put while those edges move, so its depth changes by that edge's shift.", "The level (+1/0) is shallow: no deeper state of its electron was found by a search that began in PBEsol, and a hydrogen-like model with a calculated band mass of 0.21 free-electron masses binds it by under 0.01 eV.", "At a charge of +1, it has 2 Bi at 2.66 to 2.73 Å, 3 La at 2.99 Å and 3 Au at 3.03 to 3.06 Å.", "From its element at 0 K, whatever else that would form, it costs 0.03 eV less."], "on_the_method": {"known_error": "This sort of defect wasn't checked systematically, but donors' levels deeper than 0.1 eV were 0.4 eV from measured ones on average, and anion vacancies' 0.6 eV; formation energies were 0.5 eV off for Schottky and Frenkel pairs, nearly all in halides, and a like calculation of neutral oxygen vacancies was 0.8 eV off."}}, "run_times": {"this_property": ["Our DFT code, r²SCAN single point, 2 runs (20 atoms): 20 s (3×3×3 k-mesh) and 44 s (5×5×5 k-mesh) on 4 vCPUs (AMD EPYC).", "Our DFT code, r²SCAN single point with band energies, 2 runs (20 atoms, 4×4×4 k-mesh): 18 s (bands at 20 k-points) and 32 s (bands at 28 k-points) on 16 vCPUs (AMD EPYC).", "Our DFT code, r²SCAN single point with band energies (20 atoms, 4×4×4 k-mesh, bands at 12 k-points): 56 s on 4 vCPUs (AMD EPYC).", "Our DFT code, HSE06 single point with band energies (20 atoms, 3×3×3 k-mesh, bands at 3 k-points): 4.8 min on 16 vCPUs (AMD EPYC).", "Our DFT code, r²SCAN single point with band energies (20 atoms, 32 k-points, bands at 4 k-points): 32 s on 4 vCPUs (AMD EPYC).", "Our DFT code, r²SCAN DFPT Γ-point phonons, permittivity and Born charges with their ground state (20 atoms, 5×5×5 k-mesh, further k-points of its own for the field's response): 5.3 min on 16 vCPUs (AMD EPYC).", "pydefect, finite-size charge corrections, 9 runs: 2 to 3 s each on 4 vCPUs, summing to 22 s.", "Its runs, timed or not, include those on the perfect crystal, and any on an element, but not those behind its hull of competing phases."]}}